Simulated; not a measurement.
{"formula": "Ni2Si", "space_group": "P-62m", "property": "band gap", "method": {"name": "HSE06, without phonons or spin–orbit coupling", "program": "dft", "known_error": "In our tests HSE06 closed several narrow gaps, of up to 0.3 eV, and an optical one of 0.75 eV. A zero can also be false where the real crystal has a lower symmetry."}, "values": {"band_gap_eV": 0.0}, "measured": ["Measured on Ni2Si (Pnma): band gap 0 eV (metallic, no gap)."], "structure": {"cell": {"a": 6.357, "c": 2.757}, "sites": [["Ni", "3f", 0.3764, 0, 0], ["Ni", "3g", 0.714, 0, 0.5], ["Si", "1a", 0, 0, 0], ["Si", "2d", "1/3", "2/3", 0.5]], "relaxed_in": "r²SCAN", "starting_structure": "a calculated one from the Open Quantum Materials Database"}, "ground_state": {"method": "r²SCAN", "program": "dft", "energy_above_hull_meV_per_atom": 0, "band_gap_eV": 0.0, "magnetic_order": "none"}, "run_times": {"this_property": ["HSE06 single point with band energies (9 atoms, 250 k-points, bands at 7 k-points): 1.8 min on 16 vCPUs (AMD EPYC)."]}}